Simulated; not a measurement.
{"formula": "LaMg3Sb3", "space_group": "R-3", "property": "lattice thermal conductivity", "of": {"temperature_K": 300}, "method": {"name": "the phonons' Boltzmann equation with three-phonon, four-phonon and isotope scattering, and wave-like tunnelling between branches, on forces from r²SCAN+rVV10", "program": "The DFT code, phono3py 4.13 and FourPhonon 1.3, with our own scripts for the force constants", "known_error": "In our test of r²SCAN near 300 K on 44 crystals that are bonded in three dimensions, it lay typically 13% above single crystals' measured values and 50% above polycrystals', and one in ten was off by a factor of 2."}, "notes": ["The crystal is taken as perfectly ordered, and any mixing of its elements on one kind of site, as in a solid solution, would usually lower the conductivity, and greatly if their masses differ widely.", "The conductivity is a mean over directions, for the perfect lattice as it is at 0 K, whether or not that survives to this temperature.", "The force constants were fitted to the forces in 100 randomly displaced supercells, with Born charges found by perturbation theory with r²SCAN.", "The strongest bonds set the cubic forces' share, which says little of a loosely held atom.", "The carriers' medians are weighted by the heat that each mode carries, and that of the free path needn't be the product of the other two. These medians follow whichever modes still carry the heat, so more scattering can raise them.", "Branches are counted from the lowest at each wavevector.", "The phonons' mesh has 729 wavevectors, and a listed mode's share of the heat is that of all its equivalent wavevectors together. The modes nearest Γ also stand for the longer waves that the mesh misses, so their shares, and those of the lowest frequencies, depend on the mesh.", "Tunnelling between branches is in the conductivity, and is left out of the shares of the heat and of the medians.", "Wavevectors q are in the reciprocal axes of the conventional cell.", "The values leave out spin–orbit coupling.", "The remaining notes are on the crystal's structure and ground state.", "Without spin–orbit coupling, a narrow gap in r²SCAN+rVV10 of a compound of Sb, Te, Hg or Tl can be too wide as well as too narrow.", "With spin–orbit coupling a gap in r²SCAN+rVV10 is usually too narrow, so it needn't be nearer the real one than the gap without."], "values": {"conductivity_W_per_m_K": 3.5, "conductivity_by_axis_W_per_m_K": {"a": 3.3, "b": 3.3, "c": 3.9}, "isotopically_pure_conductivity_W_per_m_K": 3.5, "conductivity_in_100_nm_grains_W_per_m_K": 1.9, "conductivity_by_axis_within_one_100_nm_grain_W_per_m_K": {"a": 1.8, "b": 1.8, "c": 2.3}, "frequency_below_which_heat_is_carried_in_100_nm_grains_cm-1": {"50%": 44, "90%": 101}, "percent_of_heat_by_the_lowest_three_branches_in_100_nm_grains": 65, "lattice_thermal_diffusivity_mm2_per_s": 2.7, "isochoric_heat_capacity_MJ_per_m3_K": 1.28, "heat_carriers": {"median_free_path_nm": 75, "median_speed_km_per_s": 2.2, "median_lifetime_ps": 35, "percent_of_heat_capacity_that_carries_half_the_heat": 0.7}, "frequency_below_which_heat_is_carried_cm-1": {"50%": 34, "90%": 82}, "percent_of_heat_by_frequency_cm-1": {"0 to 20": 22, "20 to 40": 39, "40 to 60": 21, "60 to 80": 7, "80 to 100": 5, "100 to 120": 3, "over 120": 2}, "percent_of_heat_by_branch": {"1": 33, "2": 22, "3": 26, "4": 2, "5": 2, "6": 2, "7 to 42": 15}, "modes_that_carry_the_most_heat": [{"branch": 1, "at": "q = (1/9, 0, 0)", "equivalent_wavevectors": 6, "frequency_cm-1": 11, "speed_km_per_s": 2.2, "lifetime_ps": 320, "percent_of_heat": 6.3}, {"branch": 3, "at": "q = (1/9, 0, 0)", "equivalent_wavevectors": 6, "frequency_cm-1": 22, "speed_km_per_s": 4.0, "lifetime_ps": 89, "percent_of_heat": 6.1}, {"branch": 3, "at": "q = (0, 0, 1/3)", "equivalent_wavevectors": 2, "frequency_cm-1": 19, "speed_km_per_s": 3.8, "lifetime_ps": 150, "percent_of_heat": 3.2}, {"branch": 1, "at": "q = (0, 1/9, 1/3)", "equivalent_wavevectors": 6, "frequency_cm-1": 16, "speed_km_per_s": 2.2, "lifetime_ps": 160, "percent_of_heat": 2.8}, {"branch": 1, "at": "q = (1/9, 0, 1/3)", "equivalent_wavevectors": 6, "frequency_cm-1": 16, "speed_km_per_s": 2.2, "lifetime_ps": 160, "percent_of_heat": 2.7}, {"branch": 3, "at": "q = (0, 1/9, 1/3)", "equivalent_wavevectors": 6, "frequency_cm-1": 30, "speed_km_per_s": 4.0, "lifetime_ps": 36, "percent_of_heat": 2.1}, {"branch": 3, "at": "q = (1/9, 0, 1/3)", "equivalent_wavevectors": 6, "frequency_cm-1": 30, "speed_km_per_s": 4.1, "lifetime_ps": 34, "percent_of_heat": 2.0}, {"branch": 2, "at": "q = (1/9, 0, 1/3)", "equivalent_wavevectors": 6, "frequency_cm-1": 17, "speed_km_per_s": 2.6, "lifetime_ps": 74, "percent_of_heat": 1.8}], "heat_capacity_weighted_anharmonic_linewidth_percent_of_frequency": 1.1, "cubic_forces_at_classical_thermal_displacements_percent_of_harmonic": 21, "four_phonon_percent_of_heat_carrying_phonons_scattering": 5, "tunnelling_percent_of_conductivity": 3}, "structure": {"cell": {"a": 8.122, "c": 22.649}, "sites": [["La", "6c", 0, 0, 0.1662], ["Mg", "18f", 0.0041, 0.3263, 0.6221], ["Sb", "18f", 0.0027, 0.3416, 0.4174]], "relaxed_in": "r²SCAN+rVV10", "starting_structure": "a calculated one from the Alexandria database"}, "ground_state": {"method": "r²SCAN+rVV10", "program": "dft", "energy_above_hull_meV_per_atom": 0, "magnetic_order": "none"}, "notes_on_the_results": {"notes": ["The conductivity would be 6% higher without four-phonon scattering, and unchanged in the relaxation-time approximation.", "Our own correction for the longest sound waves, which phono3py's mesh samples poorly, gives 13% of the conductivity.", "The grains' walls are taken to scatter every phonon. The conductivity in grains includes 0.11 W/(m K) of tunnelling, which was calculated again with the walls' scattering added to the modes' widths. The values by axis within one grain include tunnelling.", "Tunnelling isn't calculated again for the mean values without four-phonon scattering and with one isotope of each element, but is held at 0.11 W/(m K).", "By the fitted force constants, the lowest optical mode at Γ is 62 cm⁻¹, with 84% of its kinetic energy on Sb; and the lowest mode of the waves that double the cell, at q = (1/2, 0, 1/2), is 43 cm⁻¹, with 61% of its kinetic energy on Sb, 28% on La and 11% on Mg. A mode can be low because its atoms are heavy, so these shares needn't show which atom is held most loosely.", "A separate calculation of its harmonic spectrum, by frozen waves, found no imaginary mode at its own wavevectors."]}, "run_times": {"this_property": ["Drawing of randomly displaced supercells: 2 s on 4 vCPUs (AMD EPYC).", "r²SCAN+rVV10 single point, 104 runs: from 8 s (42 atoms, 4 k-points) to 38 s (70 atoms, 9 k-points) on 16 vCPUs (AMD EPYC), summing to 31 min.", "r²SCAN DFPT permittivity and Born charges with their ground state (14 atoms, 50 k-points, 5×5×5 k-mesh for the density and further k-points of its own for the field's response): 1.7 min on 16 vCPUs (AMD EPYC).", "phono3py and FourPhonon, phonon Boltzmann transport with three-phonon scattering and randomly sampled four-phonon processes, after a fit of force constants to given forces (14 atoms, 729 three-phonon q-points): 7.1 min on 16 vCPUs (AMD EPYC).", "Together these used 11 vCPU-hours."]}}